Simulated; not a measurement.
{"material": "amorphous Be₀.₈In₀.₂O₁.₁ on GaN", "family": "amorphous insulators on GaN and silicon carbide", "design": {"channel": "GaN", "host": "Be", "guest": "In", "share": 0.2, "nitrogen": 0}, "what": "one cell of amorphous Be₀.₈In₀.₂O₁.₁", "formula": "Be56In14O77", "method": "Quenched from the melt with the learned potential PET-MAD, which also gave the vibrations, and relaxed with its cell in r²SCAN (our DFT code). The gap with vibrations is from one snapshot, so its difference from the gap at rest is noisy. A gap is at Γ. It passes over one filled level for every 20 anions, and up to as many empty ones that are spread over fewer than ten atoms. The optical permittivity is from r²SCAN in VASP.", "check_against_measurements": {"summary": "Barriers for holes were compared with 18 photoemission values from three groups, mostly of simple oxides on GaN. A change of insulator within one group's values was 0.63 eV off, against 1.03 eV for predicting no change, but among the metal oxides alone it was hardly better than predicting no change. Barriers for electrons failed the same check (1.6 eV off, no better than no change), and oxynitrides, the interface's own dipole and the other properties are unchecked.", "properties": {"barrier for holes": {"bar": "missed, with an error in a change of 0.63 eV, where 0.5 was allowed and predicting no change gives 1.03", "least_change_taken_as_resolved": "0.65 eV"}}, "failed": {"barrier for electrons": "an error in a change of 1.63 eV, against a bar of 0.50 and 1.60 for predicting no change"}}, "known_limit": "Against 12 measured cases on GaN and SiC, ten of this method's conduction edges were within about 0.8 eV, as often high as low. MgO's was about 3 eV too low, and that of an oxide of Al and Ti 1.5 eV too high. So a change in the barrier for electrons between insulators was no better than predicting none.", "caveats": ["By our own rule, a cell is partly crystallised if its cations' strongest Bragg peak is over half a perfect crystal's. Glassy ones have 0.15 to 0.4 of it, and some lie between.", "The hybrid's gaps of these glasses can miss those of real films by about 2 eV either way. Silica's is 9.9 eV against a measured 8.9 (Afanas'ev and Stesmans, 2000), and MgO's barriers on GaN are 2.3 eV for holes and 0.1 for electrons, against a measured 1.2 and 2.8 (Supardan and colleagues, 2019)."], "quench_ps": 14.7, "partly_crystallised": false, "density_g_cm3": 3.738, "optical_permittivity_zz": 3.057, "gap_ev": {"r2scan": 3.069, "hse06": 4.189, "dielectric_dependent_pbe0": 5.697, "dielectric_dependent_pbe0_with_vibrations": 5.605}, "cations": {"Be": {"anions_around": 3.625, "median_bond_angstrom": 1.611}, "In": {"anions_around": 5.0, "median_bond_angstrom": 2.138}}, "largest_force_left_ev_angstrom": 0.027, "structure_from_learned_potential": {"lattice_angstrom": [[11.432, 0.0, 0.0], [0.0, 11.432, 0.0], [0.0, 0.0, 11.432]], "sites_fractional": [["O", 0.5827, 0.7368, 0.4669], ["O", 0.8633, 0.2476, 0.6003], ["Be", 0.9543, 0.9451, 0.5836], ["O", 0.1275, 0.8239, 0.7469], ["In", 0.5839, 0.7328, 0.6647], ["O", 0.7391, 0.3873, 0.9643], ["O", 0.7607, 0.1748, 0.4233], ["O", 0.318, 0.9676, 0.7103], ["Be", 0.1071, 0.591, 0.7138], ["O", 0.1661, 0.2216, 0.9927], ["In", 0.5456, 0.9182, 0.4508], ["Be", 0.3023, 0.1773, 0.6347], ["O", 0.7096, 0.4606, 0.3591], ["Be", 0.875, 0.3227, 0.1231], ["O", 0.1217, 0.9855, 0.375], ["Be", 0.6159, 0.4377, 0.4601], ["Be", 0.1707, 0.7514, 0.8657], ["O", 0.5925, 0.9458, 0.9866], ["O", 0.8428, 0.4447, 0.7397], ["O", 0.3113, 0.7392, 0.8211], ["Be", 0.2695, 0.7073, 0.5154], ["Be", 0.3656, 0.5056, 0.3836], ["Be", 0.63, 0.1652, 0.7271], ["Be", 0.282, 0.6587, 0.0847], ["O", 0.7946, 0.2934, 0.2302], ["Be", 0.7143, 0.5805, 0.2813], ["O", 0.6393, 0.1577, 0.9856], ["Be", 0.0382, 0.3785, 0.8089], ["O", 0.5824, 0.6449, 0.2778], ["O", 0.444, 0.3854, 0.6447], ["O", 0.1687, 0.834, 0.9842], ["Be", 0.0487, 0.9465, 0.7594], ["Be", 0.2624, 0.8454, 0.7201], ["O", 0.9248, 0.0889, 0.2854], ["Be", 0.0553, 0.0735, 0.2887], ["Be", 0.5021, 0.6421, 0.4052], ["O", 0.4569, 0.6012, 0.6836], ["Be", 0.6094, 0.9871, 0.7027], ["Be", 0.6504, 0.7581, 0.3298], ["Be", 0.2532, 0.0697, 0.2485], ["O", 0.2807, 0.9422, 0.2034], ["O", 0.0227, 0.3284, 0.3582], ["O", 0.2245, 0.6097, 0.6326], ["In", 0.0079, 0.1605, 0.9487], ["O", 0.8991, 0.5019, 0.5176], ["Be", 0.7921, 0.4828, 0.8754], ["O", 0.1428, 0.1323, 0.2013], ["Be", 0.8531, 0.0756, 0.3943], ["In", 0.8641, 0.679, 0.5065], ["O", 0.6459, 0.4945, 0.5905], ["Be", 0.2016, 0.5063, 0.9182], ["Be", 0.0132, 0.7778, 0.6696], ["Be", 0.4164, 0.7407, 0.9054], ["Be", 0.8933, 0.7417, 0.2415], ["Be", 0.0156, 0.5501, 0.9186], ["O", 0.1711, 0.3622, 0.2009], ["O", 0.3318, 0.7849, 0.6084], ["O", 0.0769, 0.431, 0.9232], ["O", 0.1208, 0.6221, 0.8623], ["O", 0.9041, 0.6869, 0.1206], ["O", 0.318, 0.1515, 0.3341], ["O", 0.2699, 0.5309, 0.0407], ["O", 0.7905, 0.6993, 0.3299], ["O", 0.2723, 0.4329, 0.4508], ["Be", 0.3349, 0.6719, 0.696], ["O", 0.671, 0.0907, 0.6249], ["O", 0.5481, 0.0886, 0.3813], ["Be", 0.6277, 0.188, 0.4297], ["Be", 0.8308, 0.3004, 0.73], ["O", 0.9245, 0.8798, 0.7193], ["Be", 0.9468, 0.5047, 0.6477], ["Be", 0.0433, 0.3862, 0.2349], ["Be", 0.6671, 0.4612, 0.0539], ["In", 0.256, 0.4242, 0.6325], ["Be", 0.7856, 0.1268, 0.5591], ["O", 0.2965, 0.4472, 0.8265], ["O", 0.1958, 0.7904, 0.4178], ["O", 0.8951, 0.1977, 0.0748], ["O", 0.884, 0.5671, 0.9486], ["Be", 0.831, 0.148, 0.1946], ["O", 0.3608, 0.9641, 0.4654], ["O", 0.5239, 0.9065, 0.6277], ["Be", 0.2815, 0.4297, 0.1481], ["O", 0.0786, 0.0122, 0.8778], ["O", 0.9543, 0.4333, 0.1473], ["O", 0.7313, 0.7443, 0.9523], ["Be", 0.6489, 0.8458, 0.9018], ["Be", 0.6637, 0.2808, 0.9109], ["O", 0.0722, 0.4455, 0.6943], ["Be", 0.0617, 0.8517, 0.4039], ["Be", 0.8388, 0.6891, 0.0015], ["O", 0.9691, 0.2601, 0.7978], ["O", 0.5086, 0.3175, 0.9149], ["O", 0.4938, 0.5111, 0.4497], ["O", 0.3642, 0.4859, 0.2447], ["O", 0.6931, 0.9065, 0.7825], ["O", 0.8667, 0.0207, 0.5151], ["O", 0.6735, 0.5545, 0.8098], ["O", 0.9976, 0.816, 0.283], ["Be", 0.3823, 0.9172, 0.6038], ["Be", 0.644, 0.051, 0.0793], ["O", 0.3541, 0.6555, 0.4046], ["O", 0.749, 0.5246, 0.1554], ["Be", 0.4773, 0.2863, 0.5561], ["O", 0.5336, 0.0791, 0.7891], ["O", 0.3129, 0.1775, 0.7674], ["Be", 0.5047, 0.5024, 0.59], ["Be", 0.6088, 0.0256, 0.2591], ["O", 0.3949, 0.7351, 0.0434], ["O", 0.3249, 0.0072, 0.9349], ["Be", 0.1941, 0.9627, 0.9318], ["Be", 0.2606, 0.71, 0.3257], ["In", 0.1267, 0.8411, 0.1593], ["In", 0.0321, 0.1886, 0.6356], ["Be", 0.7232, 0.501, 0.6949], ["O", 0.5895, 0.3907, 0.156], ["In", 0.3149, 0.2806, 0.9103], ["O", 0.5417, 0.7476, 0.8564], ["Be", 0.3658, 0.0534, 0.8026], ["Be", 0.7064, 0.3963, 0.233], ["O", 0.4058, 0.1745, 0.5496], ["In", 0.4863, 0.5663, 0.1472], ["Be", 0.7968, 0.8458, 0.7224], ["Be", 0.2398, 0.9251, 0.4118], ["Be", 0.8822, 0.5436, 0.1125], ["In", 0.5086, 0.2417, 0.1027], ["In", 0.8527, 0.3468, 0.4212], ["O", 0.5103, 0.0638, 0.1546], ["O", 0.7602, 0.7441, 0.6393], ["O", 0.7078, 0.2576, 0.7814], ["O", 0.0611, 0.0174, 0.6393], ["O", 0.1923, 0.2463, 0.578], ["O", 0.5722, 0.5549, 0.9933], ["In", 0.2029, 0.2857, 0.3791], ["O", 0.7204, 0.0657, 0.188], ["O", 0.9911, 0.819, 0.5212], ["Be", 0.1926, 0.2427, 0.1237], ["O", 0.2253, 0.6948, 0.2004], ["Be", 0.4036, 0.1048, 0.4302], ["Be", 0.6358, 0.6525, 0.91], ["O", 0.3381, 0.296, 0.0966], ["O", 0.986, 0.6428, 0.6715], ["Be", 0.5875, 0.0583, 0.9078], ["In", 0.4144, 0.9269, 0.0749], ["O", 0.5809, 0.3032, 0.4743], ["O", 0.6182, 0.8858, 0.2911], ["In", 0.493, 0.4712, 0.8229]]}, "structure_after_r2scan": {"lattice_angstrom": [[11.383, -0.172, -0.015], [-0.172, 11.45, 0.152], [-0.015, 0.152, 11.404]], "sites_fractional": [["O", 0.583, 0.7369, 0.4649], ["O", 0.8605, 0.257, 0.6012], ["Be", 0.9609, 0.9488, 0.5875], ["O", 0.1306, 0.8231, 0.7491], ["In", 0.5845, 0.735, 0.6628], ["O", 0.7379, 0.3891, 0.9659], ["O", 0.7612, 0.1775, 0.4252], ["O", 0.3241, 0.9644, 0.7115], ["Be", 0.1082, 0.5894, 0.7137], ["O", 0.1631, 0.2209, 0.9905], ["In", 0.5374, 0.9138, 0.4441], ["Be", 0.2958, 0.1749, 0.6331], ["O", 0.7102, 0.4624, 0.3581], ["Be", 0.8759, 0.3276, 0.1214], ["O", 0.1233, 0.9842, 0.3776], ["Be", 0.6162, 0.4382, 0.4602], ["Be", 0.1738, 0.747, 0.8665], ["O", 0.5941, 0.9437, 0.9877], ["O", 0.843, 0.4473, 0.7415], ["O", 0.3144, 0.7357, 0.8208], ["Be", 0.2709, 0.7056, 0.5154], ["Be", 0.3644, 0.5046, 0.382], ["Be", 0.6269, 0.1683, 0.7259], ["Be", 0.2802, 0.6538, 0.0862], ["O", 0.795, 0.2975, 0.2297], ["Be", 0.7135, 0.5832, 0.279], ["O", 0.6386, 0.1574, 0.9835], ["Be", 0.0334, 0.3748, 0.8093], ["O", 0.5827, 0.6461, 0.2755], ["O", 0.4418, 0.3845, 0.6443], ["O", 0.1731, 0.8283, 0.9827], ["Be", 0.0532, 0.9454, 0.764], ["Be", 0.2662, 0.8424, 0.7212], ["O", 0.9241, 0.0902, 0.2903], ["Be", 0.0536, 0.0677, 0.2884], ["Be", 0.5026, 0.6414, 0.4029], ["O", 0.457, 0.6001, 0.6815], ["Be", 0.6116, 0.989, 0.7007], ["Be", 0.6505, 0.7607, 0.3259], ["Be", 0.2501, 0.0651, 0.2486], ["O", 0.2794, 0.9386, 0.2049], ["O", 0.0231, 0.332, 0.3603], ["O", 0.2253, 0.6079, 0.6311], ["In", 0.0047, 0.1538, 0.9515], ["O", 0.9001, 0.5079, 0.5163], ["Be", 0.7925, 0.4858, 0.8761], ["O", 0.1402, 0.1233, 0.1963], ["Be", 0.8554, 0.0832, 0.4014], ["In", 0.862, 0.683, 0.5068], ["O", 0.6466, 0.4963, 0.5899], ["Be", 0.2003, 0.5003, 0.9183], ["Be", 0.0141, 0.7777, 0.6732], ["Be", 0.4191, 0.7388, 0.9065], ["Be", 0.8933, 0.7437, 0.2398], ["Be", 0.0155, 0.5464, 0.9198], ["O", 0.1693, 0.3551, 0.1991], ["O", 0.3342, 0.7848, 0.6076], ["O", 0.0708, 0.4266, 0.9234], ["O", 0.1227, 0.6177, 0.8615], ["O", 0.91, 0.692, 0.1188], ["O", 0.3157, 0.1515, 0.3312], ["O", 0.268, 0.5279, 0.0402], ["O", 0.7891, 0.7029, 0.3272], ["O", 0.2694, 0.4325, 0.4503], ["Be", 0.3364, 0.67, 0.6956], ["O", 0.6708, 0.0968, 0.6258], ["O", 0.5474, 0.0895, 0.3807], ["Be", 0.6272, 0.1877, 0.4339], ["Be", 0.8284, 0.3035, 0.7311], ["O", 0.9287, 0.8784, 0.7233], ["Be", 0.9469, 0.5066, 0.6471], ["Be", 0.0443, 0.387, 0.2344], ["Be", 0.6658, 0.4613, 0.054], ["In", 0.2527, 0.4221, 0.6317], ["Be", 0.7859, 0.1357, 0.5622], ["O", 0.2949, 0.4434, 0.8273], ["O", 0.1949, 0.786, 0.4171], ["O", 0.898, 0.2031, 0.0776], ["O", 0.8855, 0.5711, 0.9487], ["Be", 0.8322, 0.1514, 0.1967], ["O", 0.3594, 0.9645, 0.4656], ["O", 0.5279, 0.9079, 0.6238], ["Be", 0.2815, 0.4251, 0.1469], ["O", 0.0775, 0.0073, 0.8848], ["O", 0.9565, 0.44, 0.1475], ["O", 0.7348, 0.7457, 0.9507], ["Be", 0.6512, 0.847, 0.9021], ["Be", 0.6605, 0.2824, 0.9107], ["O", 0.07, 0.4449, 0.6943], ["Be", 0.0612, 0.8521, 0.4039], ["Be", 0.8436, 0.6926, 0.9987], ["O", 0.9637, 0.255, 0.7984], ["O", 0.5081, 0.3155, 0.9148], ["O", 0.4935, 0.51, 0.4484], ["O", 0.3634, 0.4834, 0.2442], ["O", 0.6966, 0.9111, 0.7819], ["O", 0.8759, 0.0349, 0.5265], ["O", 0.6755, 0.5569, 0.8084], ["O", 0.998, 0.8175, 0.283], ["Be", 0.3856, 0.918, 0.6047], ["Be", 0.6437, 0.053, 0.0793], ["O", 0.3553, 0.6559, 0.4031], ["O", 0.7492, 0.5287, 0.1535], ["Be", 0.4744, 0.287, 0.5564], ["O", 0.5327, 0.0766, 0.7884], ["O", 0.3135, 0.1739, 0.7654], ["Be", 0.5048, 0.5021, 0.5892], ["Be", 0.608, 0.0283, 0.2581], ["O", 0.3971, 0.732, 0.0452], ["O", 0.3276, 0.008, 0.9363], ["Be", 0.196, 0.9602, 0.9335], ["Be", 0.2589, 0.7073, 0.3252], ["In", 0.1251, 0.8335, 0.156], ["In", 0.0236, 0.1857, 0.6357], ["Be", 0.723, 0.5017, 0.6956], ["O", 0.5887, 0.3898, 0.1576], ["In", 0.3149, 0.2733, 0.9085], ["O", 0.5441, 0.7467, 0.8549], ["Be", 0.3707, 0.0527, 0.8015], ["Be", 0.7067, 0.3975, 0.2332], ["O", 0.3991, 0.1757, 0.5465], ["In", 0.4865, 0.5674, 0.1451], ["Be", 0.7986, 0.8486, 0.7242], ["Be", 0.2395, 0.9218, 0.4123], ["Be", 0.8839, 0.5478, 0.112], ["In", 0.5068, 0.2404, 0.1047], ["In", 0.8541, 0.3532, 0.4219], ["O", 0.5101, 0.0622, 0.1535], ["O", 0.761, 0.7501, 0.6386], ["O", 0.7026, 0.263, 0.7802], ["O", 0.07, 0.0195, 0.6447], ["O", 0.187, 0.2454, 0.5792], ["O", 0.5714, 0.5533, 0.9909], ["In", 0.2028, 0.283, 0.3801], ["O", 0.7207, 0.0689, 0.1876], ["O", 0.9896, 0.8253, 0.5223], ["Be", 0.1903, 0.2382, 0.1221], ["O", 0.2219, 0.6891, 0.2003], ["Be", 0.4017, 0.106, 0.4285], ["Be", 0.6382, 0.6524, 0.9073], ["O", 0.337, 0.2934, 0.0957], ["O", 0.9879, 0.6432, 0.6722], ["Be", 0.5869, 0.0571, 0.9079], ["In", 0.4139, 0.9228, 0.0771], ["O", 0.5817, 0.3025, 0.4771], ["O", 0.6133, 0.8869, 0.2862], ["In", 0.4912, 0.4708, 0.8231]]}, "run_times": ["r²SCAN and HSE06 on the channel's crystal in our DFT code (4 atoms): 11 s on 16 vCPUs (Intel Xeon).", "melt, quench and vibrations of the glass with PET-MAD, 6 runs (147 atoms): 3,215 to 3,919 s each on 4 vCPUs (AMD EPYC).", "r²SCAN relaxation of the glass in our DFT code, 6 runs (147 atoms): 202 to 343 s each on 16 vCPUs (Intel Xeon).", "levels of the glass in our DFT code, once with HSE06 and twice with dielectric-dependent PBE0, 6 runs (147 atoms): 255 to 648 s each on 16 vCPUs (Intel Xeon).", "melt and quench of the insulator on the channel with PET-MAD, 10 runs (324 atoms): 905 to 3,066 s each on 16 vCPUs (AMD EPYC, Intel Xeon).", "r²SCAN relaxation of the stack in our DFT code, 10 runs (414 atoms): 380 to 830 s each on 16 vCPUs (Intel Xeon)."]}